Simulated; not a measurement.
{"title": "HF splitting its H–F bond, from starts over Pt and O, on Pt(111), with a quarter layer of O in fcc hollows (2×2)", "sort": "an etchant's dissociation", "process": "chemical etching, by neutral molecules or atoms in a vacuum, with no ions, light or solvent", "equation": "the surface + HF(g) → F (on 1 Pt) + H (on 1 O)", "notation": "A star marks an atom that is bound to the rest of the solid, a dot a dangling bond, and (g) one molecule or atom in the gas.", "surface": "Pt(111), with a quarter layer of O in fcc hollows (2×2).", "molecules": ["HF, hydrogen fluoride"], "series": [{"series": "A molecule parts over two of the surface's atoms (the proton's relay: none; the surface: Pt(111), with a quarter layer of O in fcc hollows (2×2); the atoms to which its halves are drawn: Pt and O)", "what_changes": "the etchant", "here": "HF"}, {"series": "A molecule parts over two of the surface's atoms (the etchant: HF; the proton's relay: none; the atoms to which its halves are drawn: a cation and O)", "what_changes": "the surface and its site", "here": "Pt(111), with a quarter layer of O in fcc hollows (2×2); Pt and O"}], "method": {"slab": "The slab was cut from the bulk crystal, with 4 atomic layers. The lowest 2 are held at the bulk's places. For this record DFT relaxed all but the 32 held atoms of the slab's 68 (Pt₆₄O₄), in a periodic cell of 11.10 by 11.10 Å at 120° (1.07 nm²) that is 22.5 Å high.", "dft": "Plane-wave PAW DFT, with a cutoff of 570 eV (around which the plane waves fade out), a 3×3 mesh of k-points centred on Γ, Gaussian smearing of 0.2 eV and a dipole correction. Each gas is one molecule in a box, at the same cutoff. Structures were converged on r²SCAN+rVV10's own forces, to 0.03 eV/Å unless a doubt says otherwise, by our optimiser, in which a learned potential only chooses the next point. Each energy is then a single point with a search for lower electronic states, magnetic ones included. The values in rev-vdW-DF2 and RPBE are such single points on r²SCAN+rVV10's structures, and not those methods' own minima or saddles. RPBE has no dispersion term, so can put a state that dispersion binds, as it does a large adsorbed molecule, far too high.", "search": "Paths were searched with the potential PET-MAD (PET-MAD-S 1.6, learned from r²SCAN without spin), with D3(BJ) added. From 4 choices of reacting atoms it relaxed 113 poses with the bonds half made, tried to climb from 7 of them to saddles, and drove the bonds from 10 other starts, and found 17 paths, repeats included. The choices were of these sorts: over two bonded atoms; over two atoms that aren't bonded. 4 of the lowest paths were then tried in DFT. The record gives one that runs downhill from the gas if there is one, and otherwise the lowest, preferring those without side reactions. Each saddle has a negative curvature in DFT, and was followed down on both sides. A lower path, or another reaction altogether, may exist. Any barrier between the gas and the path's start wasn't searched for in DFT. Beside those counts, a second search from 24 new starts, with another learned potential, offered DFT one further path. The path that is given came from it.", "zero_point_terms": "They are harmonic, from the vibrations of 7 atoms at and around the reacting bonds, with all the others held.", "warnings": "The optimiser's points go through the program's interface for dynamics, which can warn of a trajectory's energy whenever the search jumps to an unrelated structure. A real change of electronic state at a given structure shows against its single point, and is then listed as a doubt."}, "known_errors": ["This sort of step hasn't been checked against measurements. Where 17 saddles from the same search were set against experiments, mostly for small molecules on silicon and metals, r²SCAN+rVV10's energy from the gas was off by 0.38 eV on average (70% of their mean size), and too low in 16. In a related check of 14 measured bonds of H, O, Cl and I atoms to metals, r²SCAN+rVV10 overbound by a mean 12% (28% in the four with a halogen), where RPBE erred by 5%.", "In a random 44 steps with a whole barrier, a harder search from another seed moved that by a mean 0.04 eV (3%), and lowered no highest saddle by over 0.05 eV, but in two it found only a barrier 0.3 or 0.5 eV (5 or 48%) higher. Of eight with a partial or stray path, it lowered one by 1.05 eV (75% of those barriers' mean). Of 11 with no barrier, it gave a saddle in one. ", "Energies are electronic ones, extrapolated to no smearing, with no zero-point, thermal or entropy terms and no spin–orbit coupling. They hold for this slab and coverage, and the slab's size wasn't varied for this case."], "doubts": ["Some of these results are doubtful; see the notes after them."], "reacting_bonds": {"mechanism_searched": "The molecule's F is drawn towards Pt, but may end elsewhere. Its H is drawn towards O, but may end elsewhere.", "site_and_mechanism": "over two atoms that aren't bonded", "bonds_to_break": ["F69–H70"], "pairs_that_the_search_drew_together": ["Pt54–F69", "O66–H70"]}, "outcome": "One saddle was found on the path.", "values": [{"quantity": "barrier", "definition": "The energy of the saddle less that of the path's start.", "eV": {"r²SCAN+rVV10": 0.35, "rev-vdW-DF2": 0.3, "RPBE": 0.38}, "agreement": "The slab's 2 methods with dispersion span 0.05 eV, or 14% of r²SCAN+rVV10's value.", "zero_point_term_to_add_eV": {"r²SCAN+rVV10": -0.04}}, {"quantity": "saddle's energy from the gas", "definition": "The energy of the saddle less that of the reactants apart. It's negative where the saddle lies below the gas's level.", "eV": {"r²SCAN+rVV10": 0.03, "rev-vdW-DF2": 0.09, "RPBE": 0.42}, "agreement": "The slab's 2 methods with dispersion agree on the sign, and span 0.06 eV.", "zero_point_term_to_add_eV": {"r²SCAN+rVV10": 0.02}}, {"quantity": "reverse barrier", "definition": "The energy of the saddle less that of the path's end.", "eV": {"r²SCAN+rVV10": 0.19, "rev-vdW-DF2": 0.15, "RPBE": 0.12}, "agreement": "The slab's 2 methods with dispersion span 0.04 eV, or 21% of r²SCAN+rVV10's value.", "zero_point_term_to_add_eV": {"r²SCAN+rVV10": -0.07}}, {"quantity": "largest rise", "definition": "Each method's own largest rise from one state to a later one, between the reactants and the products, among the states that it calculated. In r²SCAN+rVV10 it's from the path's start to the saddle.", "eV": {"r²SCAN+rVV10": 0.35, "rev-vdW-DF2": 0.3, "RPBE": 0.42}, "agreement": "The slab's 2 methods with dispersion span 0.05 eV, or 14% of r²SCAN+rVV10's value.", "zero_point_term_to_add_eV": {"r²SCAN+rVV10": -0.04}}, {"quantity": "adsorption energy", "definition": "The energy of the path's start less that of the reactants apart. It's negative where the gas binds, before it reacts. Only places near the reacting sites were searched.", "eV": {"r²SCAN+rVV10": -0.32, "rev-vdW-DF2": -0.22, "RPBE": 0.05}, "agreement": "The slab's 2 methods with dispersion agree on the sign, and span 0.10 eV, or 31% of r²SCAN+rVV10's value. RPBE, without dispersion, has the opposite sign to r²SCAN+rVV10.", "zero_point_term_to_add_eV": {"r²SCAN+rVV10": 0.06}}, {"quantity": "reaction energy", "definition": "The energy of the path's end less that of the reactants apart. It's negative where the step releases energy. The product is the minimum in which this path ends, and may not be the lowest.", "eV": {"r²SCAN+rVV10": -0.16, "rev-vdW-DF2": -0.06, "RPBE": 0.31}, "agreement": "The slab's 2 methods with dispersion agree on the sign, and span 0.10 eV, or 62% of r²SCAN+rVV10's value. RPBE, without dispersion, has the opposite sign to r²SCAN+rVV10.", "zero_point_term_to_add_eV": {"r²SCAN+rVV10": 0.09}}], "rate_constants": {"about": "log₁₀ of rates in s⁻¹ over one saddle at one site, by harmonic transition-state theory. Each takes its method's energies, and r²SCAN+rVV10's quantum vibrations of the atoms that the zero-point terms cover, with those under 50 cm⁻¹ raised to that. The spread is that of the methods with dispersion. It isn't the whole error, since tunnelling, other paths, anharmonic motion and the other atoms' entropy are left out. None is given where a barrier is too low for the theory, or from a molecule that the method binds by under 3kT. They haven't been checked against measurements, and aren't rates of growth or etching.", "tables": [{"of": "From the gas over the saddle. It's for a free site and an ideal gas at 1 Torr, and holds while adsorbed molecules mostly desorb again. None is given where they would mostly fill the site.", "rates": [{"celsius": 25, "log10_per_second": {"r²SCAN+rVV10": 2.4, "rev-vdW-DF2": 1.4, "RPBE": -4.3}, "spread_in_decades": 1.0}, {"celsius": 250, "log10_per_second": {"r²SCAN+rVV10": 2.6, "rev-vdW-DF2": 2.0, "RPBE": -1.2}, "spread_in_decades": 0.6}, {"celsius": 600, "log10_per_second": {"r²SCAN+rVV10": 2.7, "rev-vdW-DF2": 2.4, "RPBE": 0.5}, "spread_in_decades": 0.3}]}, {"of": "From the path's start over the saddle. The molecule can desorb instead, so this doesn't rank gases by how readily they react.", "rates": [{"celsius": 25, "log10_per_second": {"r²SCAN+rVV10": 6.6, "rev-vdW-DF2": 7.4, "RPBE": null}, "spread_in_decades": 0.8}, {"celsius": 250, "log10_per_second": {"r²SCAN+rVV10": 8.8, "rev-vdW-DF2": 9.3, "RPBE": null}, "spread_in_decades": 0.5}, {"celsius": 600, "log10_per_second": {"r²SCAN+rVV10": 9.9, "rev-vdW-DF2": null, "RPBE": null}}]}, {"of": "Backwards from the path's end over the saddle.", "rates": [{"celsius": 25, "log10_per_second": {"r²SCAN+rVV10": 10.7, "rev-vdW-DF2": 11.5, "RPBE": null}, "spread_in_decades": 0.8}, {"celsius": 250, "log10_per_second": {"r²SCAN+rVV10": 11.7, "rev-vdW-DF2": 12.1, "RPBE": null}, "spread_in_decades": 0.4}, {"celsius": 600, "log10_per_second": {"r²SCAN+rVV10": 12.2, "rev-vdW-DF2": null, "RPBE": null}}]}]}, "states": {"about": "All of these are r²SCAN+rVV10's, unless a key names another method. An atom's number is its place in the cell, and a bonded neighbour is any atom within about 1.3 times the sum of the covalent radii, which at a saddle can be a mere contact. Energies count from the surface before the step, with any arriving gas far away. An imaginary wavenumber is from DFT's curvature along a direction that the optimiser's model gave, so its size is a lower limit. Stiff vibrations are the harmonic ones above 1300 cm⁻¹, of the atoms around the reacting bonds alone. Where a molecule has no bound empty level, its LUMO is a state of its box. A d band's centre is taken from 10 eV below the Fermi level to 5 eV above. The dipole is the whole cell's, and is positive where its positive end is on top.", "in_order": [{"state": "the surface before the step", "is": "a minimum", "bonded_neighbours_Å": {"Pt54": "9 Pt at 2.75 to 2.78", "O66": "Pt50 2.01, Pt55 2.01, Pt51 2.01"}, "bader_charges_e": {"Pt54": -0.06, "O66": -0.74}, "work_function_eV": 5.89, "d_band_centres_from_the_fermi_level_eV": {"Pt54": -2.5}, "dipole_e_Å": -0.05}, {"state": "the arriving gas", "is": "a molecule of HF", "lengths_Å": {"F69–H70": 0.92}, "stiff_vibrations_per_cm": [4095], "bonded_neighbours_Å": {"F69": "H70 0.92", "H70": "F69 0.92"}, "bader_charges_e": {"F69": -0.72, "H70": 0.72}, "homo_lumo_gap_eV": {"r²SCAN+rVV10": 9.73}}, {"state": "the path's start", "is": "a minimum", "energy_eV": -0.32, "lengths_Å": {"F69–H70": 0.94, "Pt54–F69": 2.91, "O66–H70": 1.87}, "stiff_vibrations_per_cm": [3765], "bonded_neighbours_Å": {"Pt54": "9 Pt at 2.75 to 2.78", "O66": "Pt55 2.03, Pt50 2.03, Pt51 2.04", "F69": "H70 0.94", "H70": "F69 0.94"}, "bader_charges_e": {"Pt54": 0.0, "O66": -0.81, "F69": -0.74, "H70": 0.73, "sum over the atoms from the gas": -0.01}, "work_function_eV": 6.03, "dipole_e_Å": -0.14}, {"state": "the saddle", "is": "a saddle", "energy_eV": 0.03, "lengths_Å": {"F69–H70": 1.03, "Pt54–F69": 2.33, "O66–H70": 1.4}, "imaginary_wavenumber_per_cm": 118, "stiff_vibrations_per_cm": [2000], "bonded_neighbours_Å": {"Pt54": "F69 2.33, 9 Pt at 2.73 to 2.82", "O66": "Pt50 2.01, Pt55 2.01", "F69": "H70 1.03, Pt54 2.33", "H70": "F69 1.03"}, "bader_charges_e": {"Pt54": 0.1, "O66": -0.83, "F69": -0.71, "H70": 0.71, "sum over the atoms from the gas": -0.01}, "work_function_eV": 6.12, "dipole_e_Å": -0.18, "other_bonds_since_the_reactants": "Pt51–O66 parted"}, {"state": "the path's end", "is": "a minimum", "energy_eV": -0.16, "lengths_Å": {"F69–H70": 1.56, "Pt54–F69": 2.03, "O66–H70": 1.01}, "stiff_vibrations_per_cm": [2954], "bonded_neighbours_Å": {"Pt54": "F69 2.03, 9 Pt at 2.73 to 2.82", "O66": "H70 1.01, Pt50 2.08, Pt55 2.08", "F69": "Pt54 2.03", "H70": "O66 1.01"}, "bader_charges_e": {"Pt54": 0.25, "O66": -0.95, "F69": -0.63, "H70": 0.65, "sum over the atoms from the gas": 0.02}, "work_function_eV": 6.14, "dipole_e_Å": -0.19, "other_bonds_since_the_reactants": "Pt51–O66 parted"}]}, "structures": {"about": "Positions in Å of the reacting groups and the atoms that hold them, with the vacuum along +z. The minima and saddles are r²SCAN+rVV10's. The slab is periodic in its plane, so two bonded atoms may be printed a cell apart.", "the path's start": "Pt50 4.16 -0.87 12.83; Pt51 2.72 1.63 12.87; Pt54 6.94 -0.80 12.74; Pt55 5.61 1.64 12.83; O66 4.19 0.79 14.01; F69 6.18 -0.36 15.51; H70 5.40 0.09 15.26", "the saddle": "Pt50 4.19 -0.83 12.87; Pt51 2.78 1.60 12.75; Pt54 7.01 -0.84 12.75; Pt55 5.59 1.59 12.87; O66 4.68 0.51 14.30; F69 6.66 -0.64 15.04; H70 5.78 -0.13 14.88", "the path's end": "Pt50 4.21 -0.83 12.88; Pt51 2.80 1.59 12.71; Pt54 7.03 -0.86 12.76; Pt55 5.60 1.57 12.88; O66 4.78 0.45 14.43; F69 6.94 -0.80 14.79; H70 5.58 -0.02 14.81"}, "notes_on_the_results": {"doubts": ["The program warned of the electronic state or energy of the path's start (unconfirmed nonmagnetic state).", "The program warned of the electronic state or energy of the saddle (unconfirmed nonmagnetic state).", "The program warned of the electronic state or energy of the path's end (unconfirmed nonmagnetic state)."]}, "run_times": ["search for the step's paths with the learned potential PET-MAD and D3(BJ) (70 atoms): 935 s on 16 vCPUs (Intel Xeon).", "starts for a second search with the learned potential PET-MAD and D3(BJ) (70 atoms): 134 s on 8 vCPUs (Intel Xeon).", "searches for saddles and their ends with a learned potential, and not DFT (70 atoms): 23 s on one shared H100.", "single points on a second search's paths with the learned potential PET-MAD and D3(BJ) (70 atoms): 37 s on 4 vCPUs (AMD EPYC).", "r²SCAN+rVV10 relaxation, with the learned potential PET-MAD choosing the steps, 2 runs (68 to 70 atoms): 214 to 442 s each on 16 vCPUs (Intel Xeon, Intel Xeon 6975P-C).", "r²SCAN+rVV10 single point, with a search for lower electronic states, 5 runs (68 to 70 atoms): 1,569 to 2,595 s each on 16 vCPUs (AMD EPYC, Intel Xeon).", "r²SCAN+rVV10 relaxation of a molecule in the DFT code, with the learned potential PET-MAD choosing the steps (2 atoms): 11 s on 8 vCPUs (AMD EPYC).", "r²SCAN+rVV10 single point of a molecule in the DFT code, with a search for lower electronic states (2 atoms): 17 s on 8 vCPUs (AMD EPYC).", "r²SCAN+rVV10 search for saddles and their ends in the DFT code, with the learned potential PET-MAD choosing the steps (70 atoms): 2,696 s on 16 vCPUs (Intel Xeon).", "rev-vdW-DF2 single point of a molecule in the DFT code, with a search for lower electronic states (2 atoms): 9 s on 8 vCPUs (AMD EPYC).", "RPBE single point of a molecule in the DFT code, with a search for lower electronic states (2 atoms): 6 s on 8 vCPUs (AMD EPYC).", "rev-vdW-DF2 single point, with a search for lower electronic states (68 atoms): 792 s on 16 vCPUs (Intel Xeon).", "RPBE single point, with a search for lower electronic states (68 atoms): 282 s on 16 vCPUs (AMD EPYC).", "rev-vdW-DF2 single points on 3 structures in the DFT code, with a search for lower electronic states (70 atoms): 2,017 s on 16 vCPUs (Intel Xeon).", "RPBE single points on 3 structures in the DFT code, with a search for lower electronic states (70 atoms): 720 s on 16 vCPUs (AMD EPYC).", "r²SCAN+rVV10 force constants by finite differences in the DFT code, 4 runs (68 to 70 atoms): 1,201 to 2,383 s each on 16 vCPUs (AMD EPYC, Intel Xeon).", "r²SCAN+rVV10 force constants by finite differences in the DFT code (2 atoms): 25 s on 8 vCPUs (AMD EPYC)."]}